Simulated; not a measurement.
{"formula": "Ga4SnO7", "space_group": "Pmn2_1", "property": "Bader charges", "method": {"name": "r²SCAN, with Bader's analysis of the density", "program": "our DFT code", "known_error": "In our tests on over 100 crystals, our DFT code's and VASP's mean charges of an element differed by 0.01 e in the median, and by about 0.3 e at most, in perchlorates, where our DFT code's match a calculation with all the electrons."}, "notes": ["A Bader charge is not an oxidation state: in a salt it's usually smaller, and in an alloy it also counts how the atoms share the space.", "Our own script averages the atoms' charges, and gives any maximum of the density on a bond between two like atoms of a non-metal or metalloid to those atoms.", "The values leave out spin–orbit coupling.", "The remaining notes are on the crystal's structure and ground state.", "The gap in r²SCAN is typically 20 to 30% too narrow, by our tests."], "values": {"mean_charges_e": {"Ga": 1.94, "Sn": 1.48, "O": -1.32}, "mean_basin_volumes_Å3": {"Ga": 8.9, "Sn": 26.9, "O": 16.1}}, "structure": {"cell": {"a": 12.953, "b": 5.329, "c": 5.065}, "sites": [["Ga", "4b", 0.1195, 0.1704, 0], ["Ga", "4b", 0.2441, 0.681, 0.0185], ["Sn", "2a", 0, 0.6689, 0.3467], ["O", "2a", 0, 0.329, 0.1061], ["O", "4b", 0.1188, 0.8344, 0.0965], ["O", "4b", 0.1425, 0.1784, 0.651], ["O", "4b", 0.2253, 0.3591, 0.1608]], "relaxed_in": "r²SCAN", "starting_structure": "a calculated one from the Alexandria database"}, "ground_state": {"method": "r²SCAN", "program": "our DFT code", "energy_above_hull_meV_per_atom": 95, "magnetic_order": "none"}, "run_times": {"this_property": ["Our DFT code, r²SCAN single point with Bader charges (24 atoms, 100 k-points): 33 s on 4 vCPUs (AMD EPYC)."]}}